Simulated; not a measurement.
{"formula": "Nd10Au3As8O10", "space_group": "I4/m", "property": "Mössbauer parameters", "of": {"nucleus": "197Au"}, "method": {"name": "r²SCAN", "program": "our DFT code", "known_error": "Those of linear gold(I) were 11 to 38% too small, and those of square-planar gold(III) up to 1.9 mm/s off, most of all where the measured one is near zero."}, "notes": ["Spin–orbit coupling is left out, which can move the gradients at and beside Au. In our tests it moved some heavy elements' by next to nothing, and Bi's in Bi₂Se₃ by over half.", "The line was fitted to shifts from −1.47 to +2.45 mm/s, so one outside that range may be further off.", "The remaining notes are on the crystal's structure and ground state.", "Nd is calculated as trivalent, with its 4f electrons held in the core, so their moment and levels are left out. Its PAW file is pslibrary's, regenerated with an added f projector that was set by agreement with VASP.", "The ground state's values with spin–orbit coupling are our DFT code's without it, plus the changes that VASP finds in r²SCAN, since our DFT code can't add it with our PAW files that hold 4f electrons in the core."], "values": {"sites": {"Au1": {"isomer_shift_mm_per_s": null, "quadrupole_splitting_mm_per_s": 2.56, "Vzz_1e21_V_per_m2": 24.1, "asymmetry": 0, "Vzz_axis": "along c"}, "Au2": {"isomer_shift_mm_per_s": null, "quadrupole_splitting_mm_per_s": 4.01, "Vzz_1e21_V_per_m2": 36.9, "asymmetry": 0.4, "Vzz_axis": "along c"}}}, "structure": {"cell": {"a": 9.225, "c": 14.69}, "sites": [["Nd", "4e", 0, 0, 0.3388], ["Nd", "16i", 0.099, 0.2945, 0.1751], ["Au", "2a", 0, 0, 0], ["Au", "4c", 0, 0.5, 0], ["As", "8h", 0.1284, 0.7523, 0], ["As", "8h", 0.2633, 0.4042, 0], ["O", "4d", 0, 0.5, 0.25], ["O", "16i", 0.1007, 0.803, 0.2549]], "relaxed_in": "r²SCAN", "starting_structure": "a calculated one from the Materials Project"}, "ground_state": {"method": "r²SCAN", "program": "our DFT code", "energy_above_hull_meV_per_atom": 0, "magnetic_order_without_4f_moments": "none"}, "notes_on_the_results": {"notes": ["The parameters are for atoms at rest. Velocities are for the γ ray of 77.3 keV. The splitting has the sign of eQVzz, for the ground level's tabulated quadrupole moment Q of +547 mb (Stone, IAEA, INDC(NDS)-0833, 2021). A site's number counts its element's sites in the structure's order.", "At Au1 the isomer shift comes out as +2.63 mm/s.", "At Au2 the isomer shift comes out as +3.02 mm/s.", "By Löwdin's projections in our DFT code, Au1's d orbitals hold 9.58 electrons, and dxy + dx²−y² − (dxz + dyz)/2 − dz² is −0.19, with z along the axis of Vzz; Au2's d orbitals hold 9.57 electrons, and dxy + dx²−y² − (dxz + dyz)/2 − dz² is −0.14, with z along the axis of Vzz. These counts move charge from anions to cations, so they compare only between sites with like neighbours, and to about 0.03 electron. A positive imbalance makes Vzz more positive, but uneven p orbitals, which aren't counted, often outweigh it.", "The isomer shift is against a source in Pt, from the density at the nucleus by a straight line that is fitted to the measured shifts of 12 sites. It misses those by nearly a fifth of their range, so the shift isn't given as a value. Any hyperfine field from the 4f moments of Nd is left out."]}, "run_times": {"this_property": ["Our DFT code, r²SCAN single point with electric field gradients (31 atoms, 200 k-points): 3.0 min on 4 vCPUs (Intel Xeon).", "Our DFT code, r²SCAN single point with electric field gradients on a coarser k-mesh as a check (31 atoms, 5×5×5 k-mesh): 65 s on 4 vCPUs (Intel Xeon).", "Our DFT code, r²SCAN single point (31 atoms, 144 k-points): 34 s on 16 vCPUs (AMD EPYC).", "Together these used 26 vCPU-minutes."]}}